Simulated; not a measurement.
{"formula": "La4Ni3O8", "space_group": "I4/mmm", "property": "effective masses", "method": {"name": "r²SCAN+U without spin–orbit coupling or phonons, as the bare bands' conductivity masses, averaged over each edge's carriers at 300 K", "program": "The DFT code and BoltzTraP2 26.3.1"}, "notes": ["A carrier's mass is the harmonic mean over directions.", "The distance to the next band is the least at one k-point, among the states within 0.1 eV of the edge.", "The moments are held in their order, which a real crystal may have lost at 300 K. Another order, even of nearly the same energy, can halve or double a heavy mass.", "Values are capped at 50 mₑ. A heavier mass is only rough, and the interpolation's noise can make it far too light.", "These masses can depend strongly on the U, and with the same U two codes differed by a quarter in one of our tests. Real carriers in such a crystal may hop as small polarons, which are left out.", "The remaining notes are on the crystal's structure and ground state.", "In our tests on oxides, the gap in r²SCAN with a U missed measured ones by 0.5 eV on average, and was about as often too wide as too narrow.", "r²SCAN+U can choose the wrong magnetic order, or give one to a crystal that really has none."], "caution": "Some of these results are doubtful; see the notes after them.", "values": {"electron_mass_mₑ": 3.3, "electron_masses_by_direction_mₑ": {"in the ab plane": 2.4, "along c": 15}, "electron_density_of_states_mass_mₑ": 2.7, "effective_density_of_conduction_states_at_300_K_per_cm3": 1.1e+20, "distance_to_the_next_conduction_band_of_its_spin_eV": 0.09, "hole_mass_mₑ": 8.8, "hole_masses_by_direction_mₑ": {"in the ab plane": 5.9, "along c": "over 50"}, "hole_density_of_states_mass_mₑ": 7.2, "effective_density_of_valence_states_at_300_K_per_cm3": 4.9e+20, "distance_to_the_next_valence_band_of_its_spin_eV": 0.26}, "structure": {"cell": {"a": 4.026, "c": 25.65}, "sites": [["La", "4e", 0, 0, 0.2993], ["La", "4e", 0, 0, 0.4339], ["Ni", "2a", 0, 0, 0], ["Ni", "4e", 0, 0, 0.1196], ["O", "4c", 0, 0.5, 0], ["O", "4d", 0, 0.5, 0.25], ["O", "8g", 0, 0.5, 0.1252]], "relaxed_in": "r²SCAN+U (U = 2.4 eV on Ni)", "starting_structure": "a measured one from the Crystallography Open Database"}, "ground_state": {"method": "r²SCAN+U", "program": "dft", "energy_above_hull_meV_per_atom": 122, "magnetic_order": "antiferromagnetic"}, "notes_on_the_results": {"notes": ["Holes: 5.89 mₑ in the ab plane and 790 along c, with a harmonic mean of 8.81. Their density-of-states mass, with all bands and valleys, is 7.22 mₑ. At the edge's own wavevector, the next band of its spin lies 0.68 eV lower. Among the states within 0.1 eV of the edge, that vertical distance falls to about 0.26 eV.", "The magnetic cell is twice as large as the crystal's primitive cell. That folds the bands, so the next band can be the same one, brought from another wavevector.", "The remaining notes are on the crystal's structure and ground state.", "The lowest calculated mixture of competing phases rests on the fitted energy of Ni, with which that metal's compounds are usually off by 0.1 eV for each of its atoms, and seldom by over 0.3. Alloys and other metal-rich compounds of Ni are left out in r²SCAN+U, and one of them might lower the mixture."], "on_the_method": {"known_error": "We have no test on magnets or on bands as narrow as its electrons' and holes', whose masses depend strongly on the functional and the U, and whose real carriers often hop as small polarons."}}, "run_times": {"this_property": ["r²SCAN+U single point with band energies, 8 runs (30 atoms, 100 k-points, spin-polarised): from 50 s (bands at 1 k-point) to 4.0 min (bands at 160 k-points) on 16 vCPUs, summing to 22 min.", "BoltzTraP2, band interpolation and Boltzmann transport (30 atoms, 10 bands, 238 irreducible k-points): 4 s on 4 vCPUs (Intel Xeon).", "Together these used 5.9 vCPU-hours."]}}